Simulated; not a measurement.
{"property": "hyperfine couplings of a paramagnetic defect, as ESR and ENDOR would see them", "host": "β-Ga₂O₃", "formula": "Ga2O3", "defect": "Cl on a site of O next to Li on a site of Ga", "symbol": "Cl_O–Li_Ga", "charge": 0, "spin_S": "1/2", "lies_on": "site 1 of Ga's 2 kinds (4 O at a mean 1.84 Å in the crystal) and site 1 of O's 3 kinds (3 Ga at a mean 1.91 Å in the crystal)", "method": "Every coupling is calculated by DFT, and not measured, in the plane-wave PAW program VASP 6.6.1 (a patched build), with the tensors as in Szász, Hornos, Marsman and Gali (Phys. Rev. B 88, 075202). Each is under its method's name: the screened hybrid HSE06; DD-PBE0, an unscreened hybrid with a share of 1/ε∞ = 0.265 of exact exchange (with ε∞ from r²SCAN in our DFT code); the meta-GGA r²SCAN; or the GGA PBEsol. With less exact exchange a trapped carrier tends to spread further. The cell has 170 sites, on r²SCAN's lattice from our DFT code, with the Γ point alone, a cutoff of 435 eV and the PAW files Cl_GW, Ga_d_GW, Li_sv_GW and O. The starting structure and the spin came from an earlier search over sites, shapes and spins, in r²SCAN and HSE06 in our DFT code. HSE06 relaxed it at that spin, aiming at forces under 0.05 eV/Å. Each method was then made self-consistent at that one structure and spin, from HSE06's orbitals. The contact term includes VASP's perturbative term for the core's polarisation at O, which VASP finds with a GGA's potential in every method. It leaves out the frozen core's polarisation at Cl and Ga. The calculation is scalar-relativistic, with no spin–orbit coupling, and so has no g shift and no orbital term. It has no vibrations either. Nuclear spins, moments and abundances are from EasySpin's table, after Stone (IAEA INDC(NDS)-0658 and 0650).", "lab_check": "For nuclei other than transition-metal guests' own, the method passed its check against 73 measured couplings of 45 centres: HSE06's median error in a coupling's size was 7%, with 65 within 30%. DD-PBE0's was 7%, r²SCAN's 10% and PBEsol's 19%. HSE06's median error in 16 measured quadrupole couplings' sizes was 8%, and 58 of 71 centres had the point group of their source's model. Signs weren't checked, and many of the measured values were read from abstracts or from others' tables. Another 8 measured centres have no finished calculation.", "known_error": "In tests in HSE06 on a few centres, the largest coupling of the atom with the most spin changed by up to 7% in a cell twice as large (5 centres, in SiC, AlN, Si₃N₄ and HfO₂), by up to 3% with a higher cutoff and finer grids (9 centres), and by under 1% when relaxed further (10). In the first two of those tests, weaker couplings changed by up to 11% and 6%. All of those were at the Γ point. For five more centres in smaller cells of InGaZnO₄, In₂O₃ and ZnO, three of them at a mean-value point, the higher cutoff and finer grids changed none by over 4%. In narrower gaps the spin reaches further, and the errors are larger: for Se⁺ in Si, in PBEsol, 512 sites on a mesh changed the nearest Si's coupling by about 20%, and a weaker one by over a factor of two. Each PAW file was tested on a few small radicals or free ions, against all-electron X2C in PySCF in the same functional, with the coupling's operator by our own code. Each isotope below has VASP's error in a for the worst test with s-like spin, and for the worst with pure p or d spin, whose a comes from polarisation alone, where there was such a test. Those errors are percentages of the all-electron HSE06 value, and a positive one lies on the side away from zero. With p or d spin, much of r²SCAN's and PBEsol's difference from HSE06 in a is this error in the core's treatment, so b and the atoms' spins compare the functionals more fairly. The field gradients weren't tested in that way. Quadrupole couplings of B, Zn, Ga, Ge and In may be somewhat off. Searching 61 defects again, with three times the random moves, found a lower state at 7 of their 183 stable charges (4%).", "definitions": "Couplings are for H = S·A·I, with the state's whole spin S, and include the sign of the isotope's magnetic moment. The isotropic part a is the contact term. The axial part b is half of the dipolar principal value of largest size, so an axial tensor has a + 2b along its axis and a − b across it. At g = 2, 28.0 MHz splits a line by 1 mT. Vzz is the electric field gradient's principal value of largest size, and η is |Vxx − Vyy|/|Vzz|. In the methods other than HSE06, b and Vzz are from the principal values whose axes lie nearest to HSE06's. An atom's spin is the net spin, in electrons, of all the space that is nearer to it than to any other atom, so a vacancy's is shared among its neighbours. The parts by angular momentum are those within its PAW sphere, which misses much of a diffuse orbital and can take in some of a neighbour's. Places are in Å from the defect's middle. They and the axes are in the Cartesian frame of the primitive cell below. A small v is a vacancy.", "notes": ["The quadrupole coupling of Li may be somewhat too large. "], "structure_in_HSE06": {"in_words": "One Li lies 0.65 Å from a 4-fold site of Ga, with 3 O at 1.78 to 1.88 Å and 1 Cl at 2.27 Å. One Cl lies 0.33 Å from a 3-fold site of O, with 1 Li at 2.27 Å, 2 Ga at 2.33 to 2.35 Å and 6 O at 2.91 to 3.00 Å. Those two atoms are 2.27 Å apart.", "atoms_as_element_x_y_z_spin": ["Li -0.41 -0.06 -1.06 0.00", "Cl 0.41 0.06 1.06 0.01", "O -1.33 -1.55 -0.79 0.00", "O 1.20 0.04 -1.88 0.00", "O -1.26 1.62 -0.91 0.80", "Ga -0.17 1.67 2.63 0.00", "Ga -0.18 -1.61 2.60 0.00"]}, "spin_on_all_atoms_by_element": {"HSE06": {"Cl": 0.01, "Ga": -0.02, "Li": -0.01, "O": 1.01}, "DD-PBE0": {"Cl": 0.01, "Ga": -0.02, "Li": -0.01, "O": 1.01}, "r²SCAN": {"Cl": 0.01, "Ga": -0.02, "Li": -0.01, "O": 1.01}, "PBEsol": {"Cl": 0.02, "Ga": -0.02, "Li": 0.0, "O": 1.0}}, "isotopes": {"³⁵Cl": {"I": "3/2", "γ/2π_MHz/T": 4.177, "Q_barn": -0.0817, "natural_abundance_percent": 75.78, "tests_on_radicals": {"with s-like spin": {"all_electron_a_in_HSE06_MHz": 75.1, "VASP's_error_percent": {"HSE06": 2, "r²SCAN": -10, "PBEsol": 9}}, "with pure p spin": {"all_electron_a_in_HSE06_MHz": -17.0, "VASP's_error_percent": {"HSE06": -28, "r²SCAN": 82, "PBEsol": -97}}, "VASP's_error_in_b_in_HSE06_percent": 0}}, "⁷Li": {"I": "3/2", "γ/2π_MHz/T": 16.548, "Q_barn": -0.04, "natural_abundance_percent": 92.41, "tests_on_radicals": {"with s-like spin": {"all_electron_a_in_HSE06_MHz": 385, "VASP's_error_percent": {"HSE06": -5, "r²SCAN": -7, "PBEsol": -4}}}}, "¹⁷O": {"I": "5/2", "γ/2π_MHz/T": -5.774, "Q_barn": -0.0256, "natural_abundance_percent": 0.038, "tests_on_radicals": {"with s-like spin": {"all_electron_a_in_HSE06_MHz": -275, "VASP's_error_percent": {"HSE06": 3, "r²SCAN": 15, "PBEsol": 6}}, "with pure p spin": {"all_electron_a_in_HSE06_MHz": -58.8, "VASP's_error_percent": {"HSE06": 5, "r²SCAN": 69, "PBEsol": 19}}, "VASP's_error_in_b_in_HSE06_percent": 2}}, "⁶⁹Ga": {"I": "3/2", "γ/2π_MHz/T": 10.248, "Q_barn": 0.171, "natural_abundance_percent": 60.108, "tests_on_radicals": {"with s-like spin": {"all_electron_a_in_HSE06_MHz": 1783, "VASP's_error_percent": {"HSE06": -1, "r²SCAN": -3, "PBEsol": 0}}, "with pure p spin": {"all_electron_a_in_HSE06_MHz": -310, "VASP's_error_percent": {"HSE06": 22, "r²SCAN": 31, "PBEsol": 5}}, "VASP's_error_in_b_in_HSE06_percent": -2}}}, "about_the_shells": "No symmetry was imposed on the runs. The approximate point group has those of the crystal's operations that keep the nearby atoms within 0.07 Å (0.2 Å in a flexible network, if its bonds match), and the main spins and their couplings within 15%, in HSE06 or on a mesh if one was run. Spins and tensors are averaged over it, since the supercell and its k-point often have less symmetry than the defect. Where they split like nuclei by more than that, the group found is too low. A shell is the nuclei of one element that lie about as far from the defect's middle and whose principal values match within about 5% of the largest, by symmetry or by chance. Its values are their mean, and its place, neighbours and axis are those of one of them. Only the defect's own atoms, those with the most spin and the most strongly coupled are given, and none that lies nearly as close to the defect's image in the next cell. The values are for one frozen structure, whose spin can be gathered on fewer atoms than ESR finds. A real centre that hops or tunnels between like distortions shows their average, and one on another of the host's sites may differ.", "approximate_point_group": "C1", "shells": [{"nucleus": "³⁵Cl", "count": 1, "role": "the defect's own", "place_Å": "0.41 0.06 1.06", "from_the_nearest_atom_with_the_most_spin_Å": 3.01, "neighbours": "1 Li at 2.27 Å and 2 Ga at 2.33 to 2.35 Å", "spin_on_each_atom": {"HSE06": 0.011, "DD-PBE0": 0.011, "r²SCAN": 0.014, "PBEsol": 0.022}, "spin_in_its_sphere_in_HSE06": {"p": 0.01}, "isotropic_a_MHz": {"HSE06": 1.95, "DD-PBE0": 1.98, "r²SCAN": 2.26, "PBEsol": 2.62}, "axial_b_MHz": {"HSE06": 2.64, "DD-PBE0": 2.56, "r²SCAN": 3.13, "PBEsol": 4.65}, "principal_values_in_HSE06_MHz": [7.23, -0.7, -0.69], "axis_of_b_in_HSE06": "0.67 -0.44 0.60", "quadrupole_coupling_eQVzz/h_MHz": {"HSE06": 16.8, "DD-PBE0": 16.8, "r²SCAN": 16.3, "PBEsol": 16.2}, "η_in_HSE06": 0.25}, {"nucleus": "⁷Li", "count": 1, "role": "the defect's own", "place_Å": "-0.41 -0.06 -1.06", "from_the_nearest_atom_with_the_most_spin_Å": 1.88, "neighbours": "3 O at 1.78 to 1.88 Å and 1 Cl at 2.27 Å", "spin_on_each_atom": {"HSE06": -0.005, "DD-PBE0": -0.005, "r²SCAN": -0.005, "PBEsol": -0.003}, "spin_in_its_sphere_in_HSE06": {"p": -0.001}, "isotropic_a_MHz": {"HSE06": -3.6, "DD-PBE0": -3.66, "PBEsol": -2.7}, "axial_b_MHz": {"HSE06": 2.97, "DD-PBE0": 3.01, "r²SCAN": 2.66, "PBEsol": 2.06}, "principal_values_in_HSE06_MHz": [-7.08, -6.06, 2.34], "axis_of_b_in_HSE06": "-0.44 0.89 0.04", "quadrupole_coupling_eQVzz/h_MHz": {"HSE06": -0.31, "DD-PBE0": -0.31, "r²SCAN": -0.32, "PBEsol": -0.32}, "η_in_HSE06": 0.91}, {"nucleus": "¹⁷O", "count": 1, "role": "the one with the most spin in HSE06", "place_Å": "-1.26 1.62 -0.91", "neighbours": "1 Li at 1.88 Å and 2 Ga at 1.89 to 2.00 Å", "spin_on_each_atom": {"HSE06": 0.801, "DD-PBE0": 0.812, "r²SCAN": 0.721, "PBEsol": 0.568}, "spin_in_its_sphere_in_HSE06": {"s": 0.013, "p": 0.652}, "isotropic_a_MHz": {"HSE06": -60.0, "DD-PBE0": -61.0, "r²SCAN": -99.8, "PBEsol": -29.8}, "core's_part_of_a_in_HSE06_MHz": 105, "axial_b_MHz": {"HSE06": -123, "DD-PBE0": -125, "r²SCAN": -112, "PBEsol": -86.3}, "principal_values_in_HSE06_MHz": [-306, 64.4, 61.8], "axis_of_b_in_HSE06": "-0.17 -0.13 0.98", "quadrupole_coupling_eQVzz/h_MHz": {"HSE06": -12.1, "DD-PBE0": -12.3, "r²SCAN": -10.3, "PBEsol": -6.65}, "η_in_HSE06": 0.57}, {"nucleus": "¹⁷O", "count": 1, "place_Å": "-0.70 1.56 -3.29", "from_the_nearest_atom_with_the_most_spin_Å": 2.45, "neighbours": "3 Ga at 1.86 to 2.02 Å", "spin_on_each_atom": {"HSE06": 0.157, "DD-PBE0": 0.15, "r²SCAN": 0.192, "PBEsol": 0.202}, "spin_in_its_sphere_in_HSE06": {"s": 0.006, "p": 0.14}, "isotropic_a_MHz": {"HSE06": -39.2, "DD-PBE0": -39.5, "r²SCAN": -46.2, "PBEsol": -27.2}, "core's_part_of_a_in_HSE06_MHz": 23.4, "axial_b_MHz": {"HSE06": -27.5, "DD-PBE0": -26.5, "r²SCAN": -32.6, "PBEsol": -32.5}, "principal_values_in_HSE06_MHz": [-94.3, -11.7, -11.7], "axis_of_b_in_HSE06": "-0.24 0.03 0.97", "quadrupole_coupling_eQVzz/h_MHz": {"HSE06": 2.81, "DD-PBE0": 2.94, "r²SCAN": 2.1, "PBEsol": 2.17}, "η_in_HSE06": 0.11}, {"nucleus": "⁶⁹Ga", "count": 1, "place_Å": "-0.18 3.10 -0.43", "from_the_nearest_atom_with_the_most_spin_Å": 1.89, "neighbours": "4 O at 1.82 to 1.89 Å", "spin_on_each_atom": {"HSE06": -0.006, "DD-PBE0": -0.006, "r²SCAN": -0.006, "PBEsol": -0.003}, "spin_in_its_sphere_in_HSE06": {"s": -0.005, "p": -0.009, "d": 0.005}, "isotropic_a_MHz": {"HSE06": -76.7, "DD-PBE0": -76.5, "r²SCAN": -77.9, "PBEsol": -64.6}, "axial_b_MHz": {"HSE06": 1.37, "DD-PBE0": 1.39, "r²SCAN": 1.51, "PBEsol": 1.43}, "principal_values_in_HSE06_MHz": [-78.9, -77.1, -73.9], "axis_of_b_in_HSE06": "-0.11 -0.05 0.99", "quadrupole_coupling_eQVzz/h_MHz": {"HSE06": -24.4, "DD-PBE0": -24.6, "r²SCAN": -22.6, "PBEsol": -20.6}, "η_in_HSE06": 0.79}, {"nucleus": "⁶⁹Ga", "count": 1, "place_Å": "-3.24 1.56 -1.09", "from_the_nearest_atom_with_the_most_spin_Å": 2.0, "neighbours": "6 O at 1.92 to 2.08 Å", "spin_on_each_atom": {"HSE06": -0.006, "DD-PBE0": -0.006, "r²SCAN": -0.006, "PBEsol": -0.005}, "spin_in_its_sphere_in_HSE06": {"s": -0.003, "p": -0.006}, "isotropic_a_MHz": {"HSE06": -56.1, "DD-PBE0": -55.7, "r²SCAN": -57.6, "PBEsol": -53.9}, "axial_b_MHz": {"HSE06": -0.38, "DD-PBE0": -0.4, "r²SCAN": -0.53, "PBEsol": -0.39}, "principal_values_in_HSE06_MHz": [-56.9, -56.1, -55.4], "quadrupole_coupling_eQVzz/h_MHz": {"HSE06": 9.24, "DD-PBE0": 9.26, "r²SCAN": 9.18, "PBEsol": 9.95}, "η_in_HSE06": 0.79}, {"nucleus": "⁶⁹Ga", "count": 1, "place_Å": "-1.67 0.04 -3.76", "from_the_nearest_atom_with_the_most_spin_Å": 3.28, "neighbours": "4 O at 1.83 to 1.86 Å", "spin_on_each_atom": {"HSE06": -0.002, "DD-PBE0": -0.002, "r²SCAN": -0.002, "PBEsol": -0.001}, "spin_in_its_sphere_in_HSE06": {"s": -0.001, "p": -0.002, "d": 0.001}, "isotropic_a_MHz": {"HSE06": -19.1, "DD-PBE0": -18.5, "r²SCAN": -25.5, "PBEsol": -24.4}, "axial_b_MHz": {"HSE06": 0.47, "DD-PBE0": 0.47, "r²SCAN": 0.63, "PBEsol": 0.73}, "principal_values_in_HSE06_MHz": [-19.8, -19.3, -18.1], "axis_of_b_in_HSE06": "-0.17 0.25 0.96", "quadrupole_coupling_eQVzz/h_MHz": {"HSE06": 17.9, "DD-PBE0": 17.8, "r²SCAN": 17.7, "PBEsol": 17.4}, "η_in_HSE06": 0.9}, {"nucleus": "⁶⁹Ga", "count": 1, "place_Å": "-1.66 3.08 -3.75", "from_the_nearest_atom_with_the_most_spin_Å": 3.22, "neighbours": "4 O at 1.83 to 1.86 Å", "spin_on_each_atom": {"HSE06": -0.003, "DD-PBE0": -0.003, "r²SCAN": -0.003, "PBEsol": -0.002}, "spin_in_its_sphere_in_HSE06": {"s": -0.001, "p": -0.002, "d": 0.001}, "isotropic_a_MHz": {"HSE06": -18.6, "DD-PBE0": -18.0, "r²SCAN": -24.8, "PBEsol": -22.7}, "axial_b_MHz": {"HSE06": 0.57, "DD-PBE0": 0.57, "r²SCAN": 0.73, "PBEsol": 0.71}, "principal_values_in_HSE06_MHz": [-19.4, -19.1, -17.5], "axis_of_b_in_HSE06": "-0.20 -0.25 0.95", "quadrupole_coupling_eQVzz/h_MHz": {"HSE06": 16.3, "DD-PBE0": 16.2, "r²SCAN": 16.0, "PBEsol": 15.9}, "η_in_HSE06": 0.9}], "agreement_between_methods": {"about": "Each is against HSE06. The overlap is 1 − Σ|s − s′|/Σ(|s| + |s′|) over all atoms, and is 1 where their spins are the same. The counts and the mean are over the shells above that have a principal value of 5 MHz or more in HSE06, and the mean is of the changes' sizes, in the principal value whose axis lies nearest to that of HSE06's largest. DD-PBE0 has nearly HSE06's share of exact exchange in this host, so their agreement is little test.", "DD-PBE0": {"overlap_of_the_atoms'_spins": 0.99, "shells_with_the_same_sign_of_a": "8 of 8", "same_strongest_shell": true, "mean_change_in_the_largest_principal_value_percent": 2}, "r²SCAN": {"overlap_of_the_atoms'_spins": 0.92, "shells_with_the_same_sign_of_a": "7 of 7", "same_strongest_shell": true, "mean_change_in_the_largest_principal_value_percent": 16}, "PBEsol": {"overlap_of_the_atoms'_spins": 0.78, "shells_with_the_same_sign_of_a": "8 of 8", "same_strongest_shell": true, "mean_change_in_the_largest_principal_value_percent": 25}}, "host_crystal": {"space_group": "C2/m", "primitive_cell_Å": ["0.0000 3.0398 0.0000", "-1.3888 0.0000 5.6410", "6.1283 -1.5199 0.0022"], "supercell_matrix": [[-2, -2, -1], [-4, 1, 0], [1, -1, -2]], "nearest_image_Å": 12.6}, "run_times": ["a rough start in PBEsol or PBEsol+U, an HSE06 relaxation, and the couplings in HSE06 and then in the three other methods, in VASP (170 atoms): 5,587 s on 32 vCPUs (Intel Xeon)."]}